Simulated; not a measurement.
{"formula": "GeO2", "space_group": "P4_2/mnm", "property": "point defect", "of": {"defect": "Cl on O's site"}, "method": {"name": "r²SCAN supercell at one k-point, searched from several starting structures in PBEsol, relaxed in VASP, given its energies by single points in our DFT code, corrected for its size, and set against HSE06's band edges", "program": "VASP 6.6.1 for the supercells' structures, with our DFT code for their energies, our DFT code for the band edges and the permittivity, and pydefect 0.10.1 for the correction", "known_error": "Twenty donors' levels were 0.15 eV from measured ones on average, but the seven deeper than 0.1 eV were 0.4 off and the worst 1.4; formation energies were 0.5 eV off for Schottky and Frenkel pairs, nearly all in halides, and a like calculation of neutral oxygen vacancies was 0.8 eV off. All those tests but the oxygen vacancies' had VASP's energies for the supercells, and not our DFT code's. The cells weren't relaxed again in our DFT code, which would usually change the energies only slightly."}, "notes": ["Charges from +1 to −1 were calculated, in a supercell of 96 atoms whose images lie 10.5 Å apart. There, at one mean-value k-point, away from Γ, VASP relaxed eight defect structures with PBEsol, and then, with r²SCAN, the best at each charge that the defect held. A relaxation stops, often at its first step in the second functional, once it is predicted to gain under 4 meV more in the first or 8 meV in the second, and that gain is counted. One that runs out of steps may have up to 50 meV left. The size correction (after Kumagai and Oba) uses a static permittivity of 10.4 to 14.1 by axis.", "Cl₂ and O₂ are taken as no richer than at 1000 K and 1 bar, and all else is at 0 K.", "The remaining notes are on the crystal's structure and ground state.", "The gap in r²SCAN is typically 20 to 30% too narrow, by our tests."], "caution": "Some of these results are doubtful; see the notes after them.", "structure": {"cell": {"a": 4.411, "c": 2.87}, "sites": [["Ge", "2a", 0, 0, 0], ["O", "4f", 0.306, 0.306, 0]], "relaxed_in": "r²SCAN", "starting_structure": "a calculated one from the Materials Project"}, "values": {"host_band_gap_eV": 3.73, "stable_charges": [1, 0], "further_charges_may_be_stable": true, "transition_levels": [{"charges": "+1/0", "above_valence_band_eV": 3.71, "below_conduction_band_eV": 0.02, "kind": "shallow donor"}], "formation_energy_with_fermi_level_at_valence_band_top_eV": {"+1": 1.06, "0": 4.77}, "formation_energy_with_fermi_level_in_mid_gap_eV": 2.93, "growth_for_these_energies": {"favours_the_defect": "most", "chemical_potentials_from_elements_at_0_K_eV": {"Cl": -1.37, "O": -2.73}, "in_equilibrium_with": ["elemental Ge", "solid GeCl₄ from the Materials Project"]}}, "ground_state": {"method": "r²SCAN", "program": "our DFT code", "energy_above_hull_meV_per_atom": 0, "magnetic_order": "none"}, "notes_on_the_results": {"notes": ["Aligned by the mean electrostatic potential, HSE06's valence-band top lies 0.93 eV below r²SCAN's, and its conduction-band bottom 0.32 eV above r²SCAN's, whose gap is 2.48 eV with the supercell's settings. Unless it is said below, a deep level stays put while those edges move, so its depth changes by that edge's shift.", "The formation energies and levels are from single points in our DFT code with r²SCAN, at the same k-point, on the structures that VASP relaxed: the perfect cell's and the defect's at a charge of +1. The elements' energies are our DFT code's too, as the chemical potentials are. The structures, the spins, the orbitals that decide which states count and the band masses are VASP's. So are r²SCAN's own gap and band edges above.", "The level (+1/0) is shallow: no deeper state of its electron was found by a search that began in PBEsol, and a hydrogen-like model with a calculated band mass of 0.27 free-electron masses binds it by roughly 0.022 eV.", "At a charge of +1, it has 3 Ge at 2.17 Å and 1 O at 2.56 Å, where O had 3 Ge at 1.88 to 1.91 Å and 1 O at 2.42 Å.", "At a charge of −1 the extra electrons spread widely from each of the search's usual starting structures that settled in PBEsol, whose conduction band lies too low. So four distorted starting structures were relaxed again at a k-point where that band lies 0.81 eV higher. None gave a settled structure with those electrons localised in the gap. A DX centre isn't ruled out.", "Only the nearest neighbours are listed, so longer bonds may be left out. HSE06 often makes so wide a gap too narrow, by a few tenths of an eV or, in the widest, by over 2 eV, so levels may lie further from one edge or both than is given, and one just inside the true gap may be missed. The edges' error also passes into the formation energies of charged states, and of those with a shallow or localised carrier.", "The remaining notes are on the crystal's structure and ground state.", "The crystal's relaxation began in space group Pnnm with 6 atoms in the primitive cell, and ended within 0.03 Å of the higher symmetry of space group P4_2/mnm."]}, "run_times": {"this_property": ["Our DFT code, r²SCAN single point, 3 runs: from 4 s (6 atoms, 160 k-points) to 39 s (96 atoms, 1 k-point) on 4 vCPUs, summing to 72 s.", "Our DFT code, HSE06 single point (6 atoms, 200 k-points): 8 s on 16 vCPUs (AMD EPYC).", "Our DFT code, r²SCAN single point with band energies (6 atoms, 490 k-points, bands at 4 k-points): 6 s on 4 vCPUs (AMD EPYC).", "Our DFT code, r²SCAN DFPT Γ-point phonons, permittivity and Born charges with their ground state (6 atoms, 250 k-points, further k-points of its own for the field's response): 23 s on 4 vCPUs (AMD EPYC).", "pydefect, finite-size charge corrections, 9 runs: 2 to 3 s each on 4 vCPUs (AMD EPYC), summing to 23 s.", "Its runs, timed or not, include those on the perfect crystal, and any on an element, but not those behind its hull of competing phases."]}}